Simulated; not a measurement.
{"material": "amorphous Si₇₈La₂₂ oxynitride with 16% N", "family": "silicate glasses and oxynitrides", "design": {"base": "Si", "second": "La", "second_percent": 22, "third": null, "third_percent": 0, "fourth": null, "fourth_percent": 0, "nitrogen": 16}, "nominal_atomic_percent": {"La": 8.0, "N": 10.18, "O": 53.45, "Si": 28.36}, "method": "One cell of this glass, which learned potentials quenched from the melt and DFT then relaxed. One cell's values scatter about the glass's. Springs kept the hot anions from pairing. So fast a quench leaves more disorder than a real glass has, and the composition may really crystallise or unmix. VASP then calculated the cells in r²SCAN+rVV10 at one k-point, without spin. A cell counts as relaxed if no force is over 0.15 eV/Å. A learned potential proposes how the ions follow a strain or a field, and directions in which it slides are pinned. That can leave one cell's modulus a fifth too high. The moduli are Voigt's averages, an upper bound. Neighbours are counted within 1.32 times the cation's usual distance to its three nearest anions, and their means are over the cations. The mean bond length averages each kind of bond's median. The formation energy is from the elements' crystals and molecules, whose runs had their own cutoff and k-meshes, with no correction. The electrons' responses are plain r²SCAN's. The spectrum is of independent electrons on a finer mesh, with the empty bands raised by HSE06's shift. Tauc's line is fitted where α is 30,000 to 200,000 per cm, and no gap is given where it ends well below the cells' lowest transitions. The index is at 633 nm, from ε∞ in a finite field, with that spectrum's dispersion.", "check_against_measurements": {"summary": "Against measurements on dense films and bulk glasses of oxides and oxynitrides, this method's mean error, and its root-mean-square error in a change, were: density 1% low and 5% (45 cases); Young's modulus 18% low and 21% (29 cases); index 1% high and 3% (34 cases); dielectric constant κ 3% low and 37% (76 cases); Tauc gap 13% low and 23% (31 cases, and 1 with no value). Over amorphous materials of all sorts, they were 1% high and 2% for 50 bond lengths, and 1% high and 13% for 53 coordination numbers. No formation energy or thermal conductivity was compared.", "properties": {"density": {"bar": "met", "least_change_taken_as_resolved": "12%"}, "Young's modulus": {"bar": "missed, with an error in a change of 21% (23% among films), against a bar of 11% and 64% for predicting no change", "least_change_taken_as_resolved": "26%"}, "refractive index": {"bar": "missed, with an error in a change of 4.1% among films, against a bar of 3.5% and 19% for predicting no change", "least_change_taken_as_resolved": "7%"}, "dielectric constant κ": {"bar": "missed, with an error in a change of 37% (45% among films), against a bar of 15% and 90% for predicting no change", "least_change_taken_as_resolved": "45%"}, "Tauc gap": {"bar": "missed, with an error in a change of 23%, against a bar of 9% and 39% for predicting no change", "least_change_taken_as_resolved": "26%"}, "mean bond length": {"bar": "missed, with an error in a change of 2.7% among films, against a bar of 2% and 22% for predicting no change", "least_change_taken_as_resolved": "4%"}, "mean coordination number": {"bar": "missed, with an error in a change of 13% (15% among films), against a bar of 10% and 69% for predicting no change", "least_change_taken_as_resolved": "17%"}}}, "atoms_in_the_cell": {"La": 8, "N": 10, "O": 53, "Si": 28}, "density_g_per_cm3": 3.484, "youngs_modulus_gpa": 73.304, "mean_coordination": 4.556, "mean_bond_length_angstrom": 1.912, "formation_energy_ev_per_atom": -2.794, "static_dielectric_constant": 8.396, "refractive_index": 1.722, "tauc_gap_ev": 5.104, "bulk_modulus_gpa": 63.139, "shear_modulus_gpa": 28.053, "electronic_dielectric_constant": 2.911, "hse06_gap_between_levels_at_gamma_ev": 4.723, "failures": [], "structure_from_the_learned_potential": {"cubic_cell_side_angstrom": 11.141, "positions_angstrom": {"La": [[3.585, 3.934, 1.364], [8.106, 11.084, 3.889], [6.603, 7.264, 5.321], [9.317, 8.563, 10.533], [10.842, 8.407, 4.957], [0.497, 1.9, 3.283], [4.292, 0.788, 5.348], [1.798, 7.062, 8.914]], "N": [[5.39, 2.324, 1.277], [10.573, 10.705, 3.469], [9.581, 0.418, 9.384], [0.556, 6.26, 4.595], [0.465, 4.537, 9.826], [9.484, 9.082, 8.191], [10.275, 8.281, 1.917], [1.506, 6.449, 1.839], [7.755, 8.938, 1.333], [4.186, 3.378, 9.946]], "O": [[9.631, 4.461, 5.121], [0.404, 7.82, 10.77], [1.973, 0.687, 1.99], [0.32, 10.854, 7.416], [8.331, 2.626, 6.614], [10.145, 4.6, 1.053], [3.588, 0.783, 9.384], [4.081, 5.582, 8.409], [1.143, 8.401, 6.916], [6.474, 4.776, 9.248], [10.383, 6.665, 8.613], [7.867, 6.909, 8.421], [5.556, 10.673, 1.024], [9.021, 4.491, 8.68], [4.403, 2.193, 7.32], [0.116, 4.895, 7.113], [8.433, 6.34, 2.19], [2.585, 2.115, 4.389], [4.525, 7.088, 6.399], [5.384, 8.615, 4.043], [7.357, 10.383, 10.333], [5.905, 5.669, 3.877], [7.505, 1.197, 1.881], [3.19, 7.602, 10.489], [4.548, 3.382, 4.463], [5.706, 8.359, 10.805], [2.669, 10.551, 6.22], [10.559, 2.249, 0.074], [10.378, 10.74, 0.622], [9.021, 0.119, 6.692], [2.278, 9.717, 8.781], [9.343, 1.992, 4.226], [4.834, 5.733, 11.024], [2.886, 7.47, 3.917], [6.726, 0.621, 5.76], [5.761, 4.822, 6.314], [8.458, 8.468, 3.918], [3.492, 9.766, 2.762], [7.208, 3.478, 4.467], [1.089, 0.506, 10.107], [1.013, 3.675, 5.027], [9.193, 7.231, 6.156], [7.606, 1.993, 10.616], [3.1, 4.678, 6.144], [3.042, 10.255, 0.134], [2.699, 4.807, 3.517], [8.346, 5.982, 10.774], [4.438, 7.486, 1.784], [7.116, 0.962, 8.347], [1.214, 9.338, 1.658], [1.377, 3.439, 1.162], [5.621, 0.417, 3.472], [7.612, 3.982, 1.221]], "Si": [[9.267, 7.516, 7.709], [2.493, 10.871, 9.906], [4.091, 2.191, 8.84], [8.66, 5.2, 1.07], [2.798, 3.719, 4.8], [7.889, 0.676, 9.731], [5.788, 0.836, 1.968], [0.15, 3.781, 0.154], [9.931, 10.653, 7.911], [1.657, 9.905, 7.233], [7.05, 2.505, 0.922], [10.594, 4.966, 8.596], [4.091, 8.29, 3.179], [7.737, 1.141, 6.865], [2.529, 10.398, 1.66], [8.613, 7.97, 2.385], [5.845, 4.315, 4.713], [4.507, 7.367, 0.18], [4.898, 4.843, 9.619], [1.846, 6.256, 3.464], [10.791, 9.958, 2.043], [0.041, 4.906, 5.461], [10.73, 0.769, 10.625], [7.891, 5.493, 9.257], [4.333, 5.562, 6.758], [8.667, 3.163, 5.098], [0.658, 7.67, 1.219], [6.535, 9.561, 0.403]]}}, "structure_relaxed_by_dft": {"cubic_cell_side_angstrom": 11.121, "positions_angstrom": {"La": [[3.57, 3.934, 1.357], [8.058, 11.013, 3.855], [6.578, 7.294, 5.355], [9.288, 8.524, 10.512], [10.846, 8.392, 4.916], [0.484, 1.855, 3.338], [4.295, 0.774, 5.344], [1.814, 7.045, 8.874]], "N": [[5.372, 2.324, 1.286], [10.535, 10.641, 3.484], [9.575, 0.435, 9.356], [0.56, 6.24, 4.574], [0.484, 4.527, 9.82], [9.483, 9.071, 8.184], [10.241, 8.248, 1.905], [1.521, 6.43, 1.816], [7.736, 8.941, 1.344], [4.187, 3.381, 9.955]], "O": [[9.617, 4.442, 5.111], [0.399, 7.823, 10.736], [1.929, 0.671, 1.972], [0.34, 10.844, 7.389], [8.286, 2.625, 6.583], [10.128, 4.601, 1.061], [3.6, 0.782, 9.387], [4.069, 5.572, 8.408], [1.137, 8.378, 6.908], [6.468, 4.777, 9.216], [10.381, 6.65, 8.601], [7.873, 6.906, 8.408], [5.514, 10.643, 1.012], [9.019, 4.477, 8.668], [4.394, 2.2, 7.314], [0.132, 4.89, 7.099], [8.401, 6.319, 2.209], [2.6, 2.1, 4.396], [4.489, 7.105, 6.428], [5.37, 8.643, 4.07], [7.354, 10.376, 10.322], [5.877, 5.716, 3.873], [7.483, 1.169, 1.851], [3.179, 7.573, 10.48], [4.544, 3.397, 4.45], [5.709, 8.343, 10.763], [2.672, 10.504, 6.175], [10.535, 2.246, 0.082], [10.359, 10.721, 0.622], [9.027, 0.126, 6.665], [2.298, 9.7, 8.754], [9.291, 1.975, 4.19], [4.849, 5.734, 11.019], [2.878, 7.462, 3.911], [6.718, 0.578, 5.74], [5.751, 4.843, 6.3], [8.421, 8.45, 3.922], [3.464, 9.761, 2.782], [7.192, 3.516, 4.426], [1.095, 0.498, 10.087], [1.022, 3.657, 5.019], [9.197, 7.216, 6.137], [7.589, 2.007, 10.579], [3.092, 4.682, 6.138], [3.032, 10.205, 0.137], [2.7, 4.797, 3.506], [8.325, 5.975, 10.765], [4.453, 7.513, 1.788], [7.101, 0.934, 8.319], [1.201, 9.303, 1.671], [1.373, 3.426, 1.182], [5.59, 0.415, 3.456], [7.59, 3.969, 1.225]], "Si": [[9.277, 7.506, 7.69], [2.501, 10.847, 9.893], [4.094, 2.197, 8.84], [8.636, 5.186, 1.082], [2.802, 3.715, 4.794], [7.885, 0.682, 9.706], [5.758, 0.831, 1.952], [0.15, 3.775, 0.167], [9.929, 10.64, 7.891], [1.668, 9.881, 7.215], [7.025, 2.496, 0.913], [10.596, 4.948, 8.587], [4.087, 8.293, 3.192], [7.725, 1.128, 6.84], [2.511, 10.365, 1.659], [8.576, 7.947, 2.385], [5.832, 4.346, 4.69], [4.51, 7.363, 0.184], [4.899, 4.842, 9.614], [1.846, 6.241, 3.443], [10.758, 9.928, 2.034], [0.044, 4.893, 5.448], [10.715, 0.769, 10.603], [7.891, 5.484, 9.241], [4.319, 5.565, 6.756], [8.635, 3.159, 5.067], [0.657, 7.645, 1.207], [6.519, 9.549, 0.397]]}}, "run_times": ["melt and quench on the learned potential PET-MAD-S 1.6 (with VASP's single points, to correct its pressure), 6 runs (99 atoms): 4,576 to 8,301 s each on 4 vCPUs (AMD EPYC, Intel Xeon).", "r²SCAN+rVV10 relaxation in VASP, 6 runs (99 atoms): 352 to 3,133 s each on 16 vCPUs (AMD EPYC, Intel Xeon).", "r²SCAN response to a field in VASP, 4 runs (99 atoms): 1,913 to 2,752 s each on 16 vCPUs (AMD EPYC).", "r²SCAN+rVV10 force constants in VASP, 4 runs (99 atoms): 773 to 916 s each on 16 vCPUs (AMD EPYC, Intel Xeon).", "r²SCAN+rVV10 elastic constants in VASP, 6 runs (99 atoms): 905 to 3,067 s each on 16 vCPUs (AMD EPYC, Intel Xeon).", "HSE06 levels in VASP, 4 runs (99 atoms): 237 to 408 s each on 16 vCPUs (AMD EPYC).", "r²SCAN optical spectrum in VASP, 4 runs (99 atoms): 468 to 1,262 s each on 16 vCPUs (AMD EPYC, Intel Xeon).", "r²SCAN response to a field in VASP (again, by damped steps, as the Born charges had missed their sum rule) (99 atoms): 3,582 s on 16 vCPUs (AMD EPYC)."]}